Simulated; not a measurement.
{"subject": "Segregation of Mg in place of Al to the Σ5 (310)[001] symmetric tilt boundary of IrAl (CsCl type)", "series": ["Guests in place of Al at the Σ5 (310)[001] symmetric tilt boundary of IrAl (CsCl type), in which the guest changes", "Mg in place of Al at the grain boundaries of IrAl (CsCl type), in which the boundary changes"], "method": "Plane-wave PAW r²SCAN, at a cutoff of 570 eV, with no spin–orbit coupling, zero-point energy or entropy. The periodic cell has 156 sites and one guest for every 0.85 nm² of the boundary, 9.0 Å from its images. Its size is fixed, and its second boundary, whose atoms are held, is 12.8 Å away. The learned potential PET-MAD proposed forms at the boundary from 33 starts. r²SCAN relaxed 4 of those forms, mostly the likeliest to be lowest. The perfect crystal, in a cell of 128 sites, was searched likewise. Throughout, the perfect crystal included, the guest replaces one Al atom. It may prefer another sort of site, which isn't compared here. A guest beside a vacancy wasn't tried, and a large one may lie lower there. Relaxations ran to 0.015 eV/Å, looser than the program's default, on 4 k-points with a Gaussian smearing of 0.25 eV. Each energy is a single point on 26 k-points, at a smearing of 0.15 eV, with a search for lower electronic states, extrapolated to no smearing. In those the program solves a few k-points and interpolates to the rest, which isn't its default, and the search's trials take a coarser mesh. The other cells' meshes are about as dense. The other methods are such single points on r²SCAN's lowest structures, scaled to their own volume of IrAl: PBEsol (330 eV, lengths × 0.9984) and RPBE (330 eV, lengths × 1.0128). Neighbours are an element's atoms up to 1.25 times as far as its nearest. A segregation energy is a form's energy less that of the guest's lowest form in the perfect crystal, so a negative one means that the boundary binds it. Whether the guest would dissolve or precipitate isn't tested.", "known_errors": "In our tests on 6 cases in conducting compounds, twice the area moved the lowest segregation energy by 0.03 eV on average (3% of the mean size, and at most 0.05 eV), and the change in the work of separation by 0.02 eV on average (2% of the mean size, and at most 0.03 eV). Harder searches on other potentials found a form over 0.05 eV lower, in the bulk or at the boundary, in 1 of 20 random cases, and on the faces in 1 of 20. The wider cells were of NiAl, RuAl and TiN, the searches were in those, ZrN and TaN, and neither had a silicide or an antisite. Perfect IrAl is barely stable against vacancies, and in r²SCAN slightly unstable. ", "lab_check": "Too few measurements could be compared to pass or fail our segregation energies in conducting compounds. Against the only one, a loosely measured free energy in NiAl, r²SCAN bound the guest too strongly, by 438% of the measured size.", "clean_boundary": {"method": "r²SCAN", "crystal": "CsCl type", "sigma": 5, "disorientation_deg": 36.87, "energy_J_m2": 1.369, "excess_volume_A": 0.5, "work_of_separation_J_m2": 3.67, "roomiest_hole_radius_A": 2.25, "roomiest_hole_radius_in_the_bulk_A": 1.67, "repeat_in_coincidence_cells": 1, "found_by": "A search of 1,011 trials on interatomic potentials, ranked by the learned PET-MAD, varied the grains' slide, the boundary's number of atoms and its repeat, at the crystal's composition. r²SCAN relaxed the lowest candidates, and this is the lowest of those that ended soundly, or the simplest that ties with it."}, "in_the_perfect_crystal": [{"form": "in place of Al", "r²SCAN": {"site_without_the_guest": {"neighbours": "8 Ir at a mean 2.59 Å and 6 Al at a mean 2.99 Å", "Voronoi_volume_A3": 13.4}, "guest_to_neighbours_A": {"Ir": [2.63, 2.63, 2.63, 2.63, 2.64, 2.64, 2.64, 2.64], "Al": [2.97, 2.97, 2.97, 2.97, 2.97, 2.97]}, "guest_Voronoi_volume_A3": 13.8, "largest_move_of_the_host_A": 0.04, "guest_Bader_charge_e": 1.64}}], "at_the_boundary": [{"form": "in place of Al, on the plane (the roomiest site)", "such_places_per_nm2": 3.53, "r²SCAN": {"site_without_the_guest": {"neighbours": "8 Ir at a mean 2.72 Å and 6 Al at a mean 3.11 Å", "Voronoi_volume_A3": 15.9}, "guest_to_neighbours_A": {"Ir": [2.77, 2.77, 2.77, 2.77, 2.78, 2.78, 2.78, 2.79], "Al": [2.99, 2.99, 3.04, 3.04, 3.24, 3.24]}, "guest_Voronoi_volume_A3": 16.5, "largest_move_of_the_host_A": 0.06, "guest_Bader_charge_e": 1.64, "segregation_energy_eV": 0.04}}, {"form": "in place of Al, 1.3 Å from the plane", "such_places_per_nm2": 7.06, "r²SCAN": {"site_without_the_guest": {"neighbours": "6 Ir at a mean 2.57 Å and 6 Al at a mean 2.92 Å", "Voronoi_volume_A3": 14.5}, "guest_to_neighbours_A": {"Al": [2.57, 2.91, 2.95, 2.98, 2.98, 3.05], "Ir": [2.62, 2.62, 2.62, 2.62, 2.74, 2.74]}, "guest_Voronoi_volume_A3": 15.4, "largest_move_of_the_host_A": 0.11, "guest_Bader_charge_e": 1.61, "segregation_energy_eV": 0.29}}, {"form": "in place of Al, 2.0 Å from the plane", "such_places_per_nm2": 7.06, "r²SCAN": {"site_without_the_guest": {"neighbours": "8 Ir at a mean 2.65 Å and 5 Al at a mean 3.02 Å", "Voronoi_volume_A3": 14.6}, "guest_to_neighbours_A": {"Ir": [2.61, 2.61, 2.71, 2.71, 2.76, 2.76, 2.78, 2.78], "Al": [2.9, 2.97, 2.97, 3.02, 3.19]}, "guest_Voronoi_volume_A3": 15.4, "largest_move_of_the_host_A": 0.09, "guest_Bader_charge_e": 1.63, "segregation_energy_eV": 0.36}}, {"form": "in place of Al, 3.1 Å from the plane (the tightest site)", "such_places_per_nm2": 7.06, "r²SCAN": {"site_without_the_guest": {"neighbours": "8 Ir at a mean 2.58 Å and 6 Al at a mean 3.03 Å", "Voronoi_volume_A3": 13.4}, "guest_to_neighbours_A": {"Ir": [2.56, 2.56, 2.64, 2.64, 2.65, 2.65, 2.66, 2.66], "Al": [2.93, 2.97, 2.97, 2.98, 3.0, 3.21]}, "guest_Voronoi_volume_A3": 13.8, "largest_move_of_the_host_A": 0.06, "guest_Bader_charge_e": 1.63, "segregation_energy_eV": 0.71}}], "lowest_form": {"segregation_energy_eV": {"r²SCAN": 0.04, "PBEsol": 0.03, "RPBE": -0.01}, "agreement": "In r²SCAN, PBEsol and RPBE the value is within 0.05 eV of zero."}, "cohesion": {"method": "The cell is parted at the weakest cut that was found for the clean boundary (others may be as weak) by 13 Å of vacuum, with a dipole correction, and relaxed. The change in the work of separation is the guest's energy on the faces less that in its lowest form at the boundary (Rice and Wang's measure), so a positive one strengthens it and a negative one embrittles it. This is ideal brittle parting, with no plasticity, and it matters only as far as the guest gathers there. r²SCAN relaxed 3 of the potential's forms on the faces.", "lab_check": "Too few measurements could be compared to pass or fail our changes to cohesion in conducting compounds. r²SCAN had the right sign for 0 of 2 guests that mechanical tests find to strengthen NiAl's boundaries, or for 2 of 2 with the guest left where the cut finds it. No other compound was checked.", "with_the_guest_in_its_lowest_form_on_or_just_under_either_face": {"form": "in place of Al, 0.3 Å beyond the outermost plane of a face that ends in Al", "r²SCAN": {"site_without_the_guest": {"neighbours": "4 Ir at a mean 2.50 Å and 3 Al at a mean 2.90 Å"}, "guest_to_neighbours_A": {"Ir": [2.7, 2.7, 2.7, 2.7], "Al": [2.97, 3.01, 3.01]}, "largest_move_of_the_host_A": 0.07, "guest_Bader_charge_e": 1.5, "change_in_work_function_eV": -0.24, "segregation_energy_eV": 0.12}, "change_in_work_of_separation_eV_per_guest": {"r²SCAN": 0.08, "PBEsol": -0.03, "RPBE": 0.03}, "at_this_coverage": {"r²SCAN": {"J_m2": 0.02, "percent_of_the_clean_work": 0.4}}, "agreement": "In r²SCAN it raises the work of separation of the boundary. In PBEsol and RPBE the value is within 0.05 eV of zero. They span 0.11 eV, or 138% of the largest."}, "with_the_guest_left_where_that_cut_finds_it": "the same form"}, "structure": {"about": "The lowest form at the boundary, relaxed in r²SCAN, in Å, from the guest outwards. The boundary is normal to z.", "cell": [[8.981, 0.0, 0.0], [0.0, 9.467, 0.0], [0.0, 0.0, 25.613]], "atoms": "Mg 0.00 0.00 0.00; Ir 1.53 0.86 -2.14; Ir -1.53 0.86 -2.14; Ir 1.53 0.86 2.14; Ir -1.53 0.86 2.14; Ir 1.52 -1.95 1.28; Ir -1.52 -1.95 1.28; Ir 1.52 -1.95 -1.28; Ir -1.52 -1.95 -1.28; Al -2.99 -0.07 0.00; Al 2.99 -0.07 0.00; Al 0.00 2.75 -1.31; Al 0.00 2.75 1.31; Al 0.00 -1.06 3.06; Al 0.00 -1.06 -3.06; Al -2.99 2.75 -1.30; Al 2.99 2.76 -1.30; Al 2.99 2.76 1.30; Al -2.99 2.76 1.30; Al 0.00 -3.86 1.96; Al 0.00 -3.86 -1.96; Al 0.00 1.75 -4.01; Al 0.00 1.75 4.00; Al 2.99 -1.07 3.09; Al 2.99 -1.07 -3.09; Al -2.99 -1.07 3.09; Al -2.99 -1.07 -3.09; Ir -1.50 4.51 0.00; Ir 1.50 4.51 0.00; Ir 4.49 0.85 -2.10; Ir 4.49 0.85 2.10; Ir 4.49 -1.93 1.29; Ir 4.49 -1.93 -1.29; Ir 1.50 3.72 -3.09; Ir -1.50 3.72 -3.09; Ir -1.50 3.73 3.09; Ir 1.50 3.73 3.09; Ir -1.49 -0.13 5.00; Ir 1.49 -0.13 5.00; Ir 1.49 -0.13 -5.00; Ir -1.50 -0.13 -5.00; Ir 1.49 -2.97 4.06; Ir -1.49 -2.97 4.06; Ir 1.49 -2.98 -4.06; Ir -1.49 -2.98 -4.06; Al 2.99 -3.86 1.96; Al -2.99 -3.86 1.96; Al 2.99 -3.86 -1.96; Al -2.99 -3.86 -1.96; Al 3.00 1.76 -4.01; Al 3.00 1.76 4.01; Al -3.00 1.76 -4.01; Al -3.00 1.76 4.01; Al 0.00 -2.04 5.92; Al 0.00 -2.04 -5.92; Ir -4.49 4.50 0.00; Ir 4.49 3.72 -3.08; Ir 4.49 3.73 3.08; Ir 1.50 2.71 5.91; Ir 1.50 2.71 -5.91; Ir -1.50 2.71 5.91; Ir -1.50 2.71 -5.91; Ir 4.49 -0.13 5.00; Ir 4.49 -0.13 -5.00; Ir 4.49 -2.97 4.05; Ir 4.49 -2.98 -4.05; Al 0.00 4.63 -4.99; Al 0.00 4.63 4.99; Al 0.00 0.81 6.89; Al 0.00 0.81 -6.89; Al 2.99 -2.04 5.92; Al -2.99 -2.04 5.92; Al 2.99 -2.05 -5.92; Al -2.99 -2.05 -5.92; Al 2.99 4.63 -4.99; Al -2.99 4.63 -4.99; Al 2.99 4.63 4.99; Al -2.99 4.63 4.99; Al 2.99 0.81 6.89; Al -2.99 0.81 6.89; Al 2.99 0.81 -6.89; Al -2.99 0.81 -6.89; Ir 4.49 2.71 5.91; Ir 4.49 2.71 -5.91; Ir 1.50 -1.11 7.82; Ir -1.50 -1.11 7.82; Ir 1.50 -1.11 -7.82; Ir -1.50 -1.11 -7.82; Ir 1.50 -3.94 6.91; Ir -1.50 -3.94 6.91; Ir 1.50 -3.94 -6.91; Ir -1.50 -3.94 -6.91; Al 0.00 3.61 7.82; Al 0.00 3.61 -7.83; Ir 1.50 1.74 8.76; Ir -1.50 1.74 8.76; Ir 1.50 1.74 -8.76; Ir -1.50 1.74 -8.76; Ir 4.49 -1.11 7.81; Ir 4.49 -1.11 -7.82; Al 2.99 3.61 7.82; Al -2.99 3.61 7.82; Al 2.99 3.61 -7.82; Al -2.99 3.61 -7.82; Ir 4.49 -3.94 6.91; Ir 4.49 -3.94 -6.91; Al 0.00 -2.99 8.81; Al 0.00 -2.99 -8.81; Al 0.00 -0.17 9.72; Al 0.00 -0.17 -9.72; Al 2.99 -2.99 8.81; Al -3.00 -2.99 8.81; Al 2.99 -2.99 -8.81; Al -2.99 -2.99 -8.81; Ir 4.49 1.74 8.76; Ir 4.49 1.74 -8.76; Al 2.99 -0.17 9.72; Al -3.00 -0.17 9.72; Al 2.99 -0.17 -9.72; Al -3.00 -0.17 -9.72; Ir 1.50 4.51 9.73; Ir -1.50 4.51 9.73; Ir 1.50 4.51 -9.73; Ir -1.50 4.51 -9.73; Ir 1.50 -2.09 10.72; Ir -1.50 -2.09 10.72; Ir 1.50 -2.09 -10.72; Ir -1.50 -2.09 -10.72; Al 0.00 2.62 10.85; Al 0.00 2.62 -10.85; Al 2.99 2.62 10.85; Al -2.99 2.62 10.85; Al 2.99 2.62 -10.85; Al -2.99 2.62 -10.85; Ir 4.49 4.51 9.73; Ir 4.49 4.51 -9.73; Ir 1.50 0.69 11.52; Ir -1.50 0.69 11.52; Ir 1.50 0.69 -11.52; Ir -1.50 0.69 -11.52; Ir 4.49 -2.09 10.72; Ir 4.49 -2.09 -10.72; Al 0.00 -3.99 11.51; Al 0.00 -3.99 -11.51; Ir 4.49 0.69 11.52; Ir 4.49 0.69 -11.52; Al 2.99 -3.99 11.51; Al -2.99 -3.99 11.51; Al 2.99 -3.99 -11.51; Al -2.99 -3.99 -11.51; Al 0.00 -1.17 12.81; Al 2.99 -1.17 12.81; Al -2.99 -1.17 12.81; Ir 1.50 3.73 12.81; Ir -1.50 3.73 12.81; Ir 4.49 3.73 12.81"}, "run_times": ["relaxations with the learned potential PET-MAD, which propose the guest's sites, 3 runs (128 to 156 atoms): 46 to 69 s each on 16 vCPUs (AMD EPYC, Intel Xeon).", "r²SCAN relaxation, 8 runs (128 to 156 atoms): 139 to 515 s each on 8 vCPUs (AMD EPYC, Intel Xeon).", "r²SCAN single point, with a search for lower electronic states, in the DFT code, 3 runs (128 to 156 atoms): 34 to 68 s each on one H200.", "r²SCAN single point, with a search for lower electronic states, in the DFT code, 5 runs (128 to 156 atoms): 634 to 2,217 s each on 16 vCPUs (AMD EPYC, Intel Xeon).", "PBEsol stresses of the perfect crystal, for its lattice, in the DFT code (2 atoms): 8 s on 16 vCPUs (AMD EPYC).", "PBEsol single point, with a search for lower electronic states, in the DFT code, 3 runs (128 to 156 atoms): 65 to 262 s each on 16 vCPUs (AMD EPYC, Intel Xeon).", "PBEsol single point, with a search for lower electronic states, in the DFT code (128 atoms): 16 s on one H200.", "RPBE stresses of the perfect crystal, for its lattice, in the DFT code (2 atoms): 8 s on 16 vCPUs (AMD EPYC).", "RPBE single point, with a search for lower electronic states, in the DFT code, 3 runs (128 to 156 atoms): 65 to 288 s each on 16 vCPUs (AMD EPYC).", "RPBE single point, with a search for lower electronic states, in the DFT code, 2 runs (128 to 156 atoms): 29 s each on one H200.", "r²SCAN relaxation, 5 runs (156 atoms): 185 to 327 s each on 16 vCPUs (AMD EPYC, Intel Xeon).", "r²SCAN single point, with a search for lower electronic states, in the DFT code, in which at least one calculation stopped for want of memory, 2 runs: 92 to 96 s each on 16 vCPUs (AMD EPYC).", "r²SCAN single point, with a search for lower electronic states, in the DFT code (156 atoms): 85 s on one H100.", "r²SCAN single point, with a search for lower electronic states, in the DFT code (156 atoms): 1,618 s on 32 vCPUs (Intel Xeon).", "PBEsol single point, with a search for lower electronic states, in the DFT code, 2 runs (156 atoms): 28 to 30 s each on one H100.", "RPBE single point, with a search for lower electronic states, in the DFT code (156 atoms): 24 s on one H100."]}